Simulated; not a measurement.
{"formula": "FePt3", "space_group": "P6_3/mmc", "property": "electric field gradients and quadrupole couplings", "method": {"name": "r²SCAN", "program": "dft", "known_error": "These runs use the DFT code's usual PAW data, as the ground state did."}, "notes": ["The gradients are for atoms at rest. Vzz is the tensor's principal value of largest size.", "Spin–orbit coupling is left out, which can move the gradients at and beside Pt. In our tests it moved some heavy elements' by next to nothing, and Bi's in Bi₂Se₃ by over half.", "We haven't compared a gradient at Pt with measurement, so the known error doesn't cover it.", "The gradients are those of the magnetic state, whose order, uneven filling of the orbitals or slight distortion can give a site a gradient or an asymmetry that the structure's symmetry forbids. Where it makes a site's atoms differ, the largest is given.", "The remaining notes are on the crystal's structure and ground state.", "r²SCAN puts the magnetic metals Cr, Fe and Co too low in energy beside many of their compounds, so one that has been made can seem unstable, most of all where that element is among its competing phases.", "r²SCAN can give a metal moments that are too large, or that the real one lacks, and can choose the wrong order."], "caution": "Some of these results are doubtful; see the notes after them.", "values": {"sites": {"Fe": {"Vzz_1e21_V_per_m2": -1.35, "asymmetry": 0.0}, "Pt": {"Vzz_1e21_V_per_m2": 4.0, "asymmetry": 0.56, "Vzz_axis": "at right angles to c (towards a neighbouring Fe)"}}}, "structure": {"cell": {"a": 5.527, "c": 4.454}, "sites": [["Fe", "2c", "1/3", "2/3", 0.25], ["Pt", "6h", 0.832, 0.664, 0.25]], "relaxed_in": "r²SCAN", "starting_structure": "a calculated one from the Alexandria database"}, "ground_state": {"method": "r²SCAN", "program": "dft", "energy_above_hull_meV_per_atom": 48, "magnetic_order": "ferromagnetic"}, "notes_on_the_results": {"notes": ["By Löwdin's projections in the DFT code, Pt's d orbitals hold 9.01 electrons, and dxy + dx²−y² − (dxz + dyz)/2 − dz² is −0.02, with z along the axis of Vzz. These counts move charge from anions to cations, so they compare only between sites with like neighbours, and to about 0.03 electron. A positive imbalance makes Vzz more positive, but uneven p orbitals, which aren't counted, often outweigh it.", "The gradient at Pt is what is left of large parts that cancel.", "At Fe, a coarser mesh of k-points may change the gradient by up to a quarter, or by 0.04 × 10²¹ V/m² where it is small.", "The remaining notes are on the crystal's structure and ground state.", "The crystal lies 48 meV per atom above another structure of this formula, a measured one (COD 9013737) in space group Pm-3m."]}, "run_times": {"this_property": ["r²SCAN single point with electric field gradients (8 atoms, 4,050 k-points, spin-polarised): 83 s on 16 vCPUs (Intel Xeon).", "r²SCAN single point with electric field gradients on a coarser k-mesh as a check (8 atoms, 2,016 k-points, spin-polarised): 57 s on 4 vCPUs (Intel Xeon).", "r²SCAN single point (8 atoms, 891 k-points, spin-polarised): 75 s on 4 vCPUs (AMD EPYC).", "Together these used 31 vCPU-minutes."]}}